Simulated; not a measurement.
{"formula": "Hf6ON2", "space_group": "P-31m", "property": "orbital make-up of the electronic states", "method": {"name": "r²SCAN, with Löwdin's projections of the states", "program": "our DFT code", "known_error": "In our tests on 61 crystals, our DFT code and VASP agreed within 0.05 eV on a centre and 1 point on a share nine times in ten, but another choice of orbitals often changes a share by 10 to 60% of itself, and typically moves a centre by 0.1 eV, or by 0.3 for an early metal's d and 0.7 for a metal's p."}, "notes": ["Our DFT code projects the states on free atoms' orbitals, made orthogonal by Löwdin's method, and our own script averages over energy, so counts and shares are approximate.", "A shell's centre is the mean energy of the middle 80% of its filled states, over all its element's atoms, and its marks are the means around their 10% and 90% points. Its count includes its share of the bonds, so a formally empty shell has one too.", "What a shell has below the lowest energy that is counted, as in the 2s bands of N, O and F, is left out, so its count can be short.", "Energies are from the Fermi level, and states are counted down to −12 eV. A shell may have gaps between its marks, so its centre is a mean and needn't be a level. Weight in a distant band can pull a mark far out, and the centre too.", "Densities of states are of both spins, and are converged to about 5%, except beside narrow peaks and in dips. Those at the Fermi level are averaged over about 0.1 eV, so beside a steep edge they take in its tail.", "The rest of the states lies in shells that aren't named, such as most elements' outer s, or in no orbital, as between the atoms. Most metals' empty p shells aren't projected on, so their neighbours' counts and shares take in part of that weight.", "These states are calculated without spin–orbit coupling, which would split Hf 5d."], "values": {"filled_shells": {"Hf 5d": {"electrons_per_atom": 2.8, "centre_eV": -2.14, "lower_mark_eV": -6.2, "upper_mark_eV": -0.3}, "O 2p": {"electrons_per_atom": 4.8, "centre_eV": -7.07, "lower_mark_eV": -7.6, "upper_mark_eV": -4.9}, "N 2p": {"electrons_per_atom": 4.1, "centre_eV": -5.18, "lower_mark_eV": -6.3, "upper_mark_eV": -3.3}}, "states_at_the_fermi_level_per_eV_per_atom": 0.65, "mean_states_per_eV_per_atom_in_ranges_from_the_fermi_level": {"−1.5 to 0 eV": 0.74, "−0.3 to 0 eV": 0.64, "0 to 0.3 eV": 0.55, "0 to 1.5 eV": 0.34}, "shares_at_the_fermi_level_percent": {"Hf 5d": 82, "N 2p": 6, "O 2p": 1, "the rest": 10}, "states_at_the_fermi_level_per_eV_per_atom_of_its_element": {"Hf 5d": 0.8, "O 2p": 0.065, "N 2p": 0.18}}, "structure": {"cell": {"a": 5.575, "c": 5.11}, "sites": [["Hf", "6k", 0.3362, 0, 0.2536], ["O", "1a", 0, 0, 0], ["N", "2d", "1/3", "2/3", 0.5]], "relaxed_in": "r²SCAN", "starting_structure": "a calculated one from the Alexandria database"}, "ground_state": {"method": "r²SCAN", "program": "our DFT code", "energy_above_hull_meV_per_atom": 44, "magnetic_order": "none"}, "notes_on_the_results": {"notes": ["Within 1.5 eV of the Fermi level the density of states, per eV and atom and averaged over about 0.1 eV, is highest (0.92) at −0.40 eV. It stays above half of that from −1.63 to +0.28 eV, which reaches beyond those 1.5 eV. Within 1.5 eV of the Fermi level it is lowest (0.25) at +0.70 eV."]}, "run_times": {"this_property": ["Our DFT code, r²SCAN single point with density of states (9 atoms, 448 k-points, 2,548-point k-mesh for the density of states): 26 s on 16 vCPUs (AMD EPYC)."]}}